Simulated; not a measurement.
{"formula": "LaFeO3", "space_group": "Imma", "property": "magnetic ground state among collinear orders", "method": {"name": "r²SCAN+U (U = 2.5 eV on Fe)", "program": "our DFT code", "known_error": "On oxides and halides with a U in our tests, it told rightly whether a magnet has a net moment or is an antiferromagnet in 158 of 184, missed measured ordered moments by 0.3 μB on average, and gave an order to 10 of 11 that really have none. Its competing phases and elements may have used any of our builds. Put on one zero, their energies agreed within 0.13 meV per atom in nine of ten, but about one magnetic run in fifty ended in another state."}, "notes": ["The moments are spins alone, and a site's is that within a sphere whose radius is about 0.4 of its atom's shortest bond.", "In our tests on oxides, the gap in r²SCAN with a U missed measured ones by 0.5 eV on average, and was about as often too wide as too narrow."], "caution": "Some of these results are doubtful; see the notes after them.", "structure": {"cell": {"a": 5.538, "b": 7.853, "c": 5.597}, "sites": [["La", "4e", 0, 0.25, 0.4915], ["Fe", "4a", 0, 0, 0], ["O", "4e", 0, 0.25, 0.9167], ["O", "8g", 0.25, 0.0458, 0.25]], "relaxed_in": "r²SCAN+U (U = 2.5 eV on Fe)", "starting_structure": "a calculated one from the Open Quantum Materials Database"}, "values": {"magnetic_order": "antiferromagnetic", "kind_of_order_is_decided_in_this_method": true, "net_moment_μB_per_formula_unit": 0.0, "site_moments_μB": {"Fe": [3.92, -3.92]}, "list_of_orders": [{"order": "the ground state's order (spins opposed in all of the Fe–Fe pairs at 3.95 Å and none at 5.56 Å)", "energy_meV_per_magnetic_atom": -245}, {"order": "spins opposed in 2/3 of the Fe–Fe pairs at 3.95 Å and none at 5.56 Å", "energy_meV_per_magnetic_atom": -179}, {"order": "spins opposed in 2/3 of the Fe–Fe pairs at 3.95 Å and all at 5.56 Å", "energy_meV_per_magnetic_atom": -167}, {"order": "spins opposed in half of the Fe–Fe pairs at 3.95 Å and all at 5.56 Å", "energy_meV_per_magnetic_atom": -135}, {"order": "parallel spins", "energy_meV_per_magnetic_atom": 0}]}, "measured": ["Measured on LaFeO3 (orthorhombic perovskite, Pnma): saturation moment per atom 0.0088 μB (single crystal, in a saturating field, weak ferromagnetic moment of canted antiferromagnet).", "Measured on LaFeO3 (orthorhombic perovskite, Pnma): saturation moment per atom 0.0088 μB (single crystal, in a saturating field, weak ferromagnetic moment of canted antiferromagnet, bulk)."], "ground_state": {"method": "r²SCAN+U", "program": "our DFT code", "energy_above_hull_meV_per_atom": 0}, "repeats": [{"of": "relaxation and ground state", "report": ["VASP relaxed LaFeO₃ again in r²SCAN+U, from our DFT code's structure but with its own starting spins, with VASP's own PAW files. Our DFT code's values are in brackets.", "It has space group Imma, with a = 5.534 Å (5.538 Å), b = 7.842 Å (7.853 Å), c = 5.590 Å (5.597 Å), and no atom shifted by more than 0.004 Å within the cell.", "Formation energy: −2.860 eV per atom (−2.843).", "Volume: 12.13 Å³ per atom (12.17).", "Gap: 2.80 eV (2.70).", "Net moment: 0.00 μB per formula unit (0.00).", "Largest site moment: 3.96 μB (3.92).", "VASP's U acts within its atomic spheres, on other orbitals than our DFT code's, so the codes differ more than they would without a U. VASP's fitted energies for Fe and O were matched to our DFT code's results, so the formation energies agree partly by construction.", "Magnetism: antiferromagnetic, with no net moment. Spins are opposed in all of the Fe–Fe pairs at 3.93 Å and in none at 5.53 Å. The spins form alternating (011) layers, 2.3 Å apart. The pairs that O bridges at over 140° are Fe–O–Fe at 3.93 Å (153 to 159°), all opposed. The moments within atomic spheres, whose radii are about 0.4 of each atom's shortest bond and so grow with it, are Fe ±3.96 μB.", "This is the lowest state found from eight collinear starts. On the structure relaxed from parallel spins, rougher runs with fewer k-points give the states these energies in meV per Fe, by the share of Fe–Fe pairs that are opposed: this order (all at 3.94 Å and none at 5.55 Å), −228; 2/3 at 3.94 Å and none at 5.55 Å, −164; 2/3 at 3.94 Å and all at 5.55 Å, −156; half at 3.94 Å and all at 5.55 Å, −126; parallel, 0. With each relaxed and with the full k-points, this state lies 234 meV per Fe below parallel spins. The list leaves out further states, from −87 up."], "run_times": {"this_calculation": ["VASP, r²SCAN+U single point, 10 runs (light settings): from 3.6 min (10 atoms, 48 k-points, spin-polarised) to 81 min (20 atoms, 32 k-points, spin-polarised) on 4 vCPUs (AMD EPYC), summing to 4.4 h.", "VASP, r²SCAN+U single point, 2 runs (10 atoms, spin-polarised): 7.9 min (180 k-points) and 9.6 min (192 k-points) on 16 vCPUs (AMD EPYC).", "The learned potential PET-OMat, finite-difference Hessian to precondition DFT's relaxation, 2 runs (10 atoms): 9 to 13 s each on 4 vCPUs (AMD EPYC).", "VASP, r²SCAN+U relaxation, 2 runs (10 atoms, spin-polarised): 7.4 min (48 k-points, 2 steps) and 9.9 min (72 k-points, 3 steps) on 16 vCPUs (AMD EPYC).", "VASP, r²SCAN+U single point with band energies (10 atoms, 192 k-points, bands at 221 k-points, spin-polarised): 22 min on 16 vCPUs (Intel Xeon).", "Together these used 33 vCPU-hours."]}}], "notes_on_the_results": {"notes": ["By their coarse meshes of k-points, the list's energies can be several meV off.", "Spins are opposed in all of the Fe–Fe pairs at 3.93 Å and in none at 5.54 Å. The spins form alternating (011) layers, 2.3 Å apart. The pairs that O bridges at over 140° are Fe–O–Fe at 3.93 Å (153 to 159°), all opposed.", "This is the lowest state found from eight collinear starts. The list's distances and energies, per Fe, are from rougher runs with fewer k-points, on the structure relaxed from parallel spins. With the two compared states relaxed and with the full k-points, this state lies 252 meV per Fe below parallel spins. The list leaves out further states, from −94 up."]}}